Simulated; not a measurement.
{"fragment": "N2", "formula": "N2", "face": "HfN(100)", "about": "Part of a network of reactions for the thermal atomic layer deposition of HfN on itself. The slab was cut from the crystal at rev-vdW-DF2's lattice (a = 4.529 Å), and is 6.9 Å thick, with its lowest 50% of atoms held and Hf and N outermost. In rev-vdW-DF2 it had the lowest surface energy of 6 endings with the film's own formula, of 6 low-index faces that aren't polar, each in its smallest cell. In rev-vdW-DF2's tests of this slab with Cl, CO and an adatom, a finer k-mesh than the energies' moved an energy of adsorption by up to 0.02 eV (1.1%), a wider cell (where the site was the same) by 0.01 eV (0.6%), and more held layers by 0.07 eV (3.0%), where the percentages are of those energies' mean size. Its low work function can bring the program's warning of density in the vacuum, but 7.5 Å more vacuum moved the energies of NH₃, NH₂ and Br by at most 0.001 eV (0.1% of their binding). Vibrations are taken on a rigid slab, so by the reduced mass the stretch of a bond to one of its N, other than H's, can be a quarter or more too low.", "method": "Plane-wave PAW DFT. rev-vdW-DF2 made the structures and vibrations, from starts that learned potentials proposed, and r²SCAN+rVV10, optB88-vdW and RPBE are single points on those structures. optB88-vdW is close kin to rev-vdW-DF2, so their agreement shows little, and RPBE has no dispersion, so it binds large fragments too weakly. A star marks what is adsorbed. Each fragment is alone in its cell on a clean face, where a film that grows is crowded and rough. Energies are electronic, with no zero-point energy unless they say so. The slab is Hf40N40, with its lowest 40 atoms held, in a cell of 1.03 nm² by 22.5 Å, with a dipole correction. Its k-mesh is 2×2 shifted for structures and 3×3 for energies, which are extrapolated from a Gaussian smearing of 0.2 eV. Each energy had a search for lower electronic states. rev-vdW-DF2's also tested for a magnet, and the other methods have spin only where it found one. Free molecules and solids were relaxed in rev-vdW-DF2 too, in cells and meshes of their own, and each method has one cutoff for them and the slab. Atoms count as bonded within 1.22 times the sum of their covalent radii plus 0.1 Å, and hollows of different stacking aren't told apart. Wavenumbers are with the slab held still, so by the reduced mass the stretch of a bond to one of its atoms is too low, by up to about half where that atom is much the lighter.", "search": "The learned potential PET-MAD relaxed 40 starts, which were made by docking it at random sites. It then tried 16 changes to the lowest. Another learned potential relaxed 48 more starts. DFT relaxed 2 of the proposed structures.", "known_errors": ["Against 9 binding energies of H, O and small molecules on Ru, Rh and Ir, derived from measurements, the mean absolute error was 0.33 eV (29% of the mean size) in rev-vdW-DF2, 0.49 (43%) in r²SCAN+rVV10, 0.33 (29%) in optB88-vdW and 0.29 (25%) in RPBE. In rev-vdW-DF2, all of them were too strong. RPBE's error is mostly that of NH₃ and two alkanes, which it binds too weakly or not at all. In rev-vdW-DF2, 7 differences between them of over 0.2 eV (0.61 on average) were 25% off, and 100% had the right sign. So rev-vdW-DF2 missed our pass mark (0.2 eV and 25%, with differences under 50% off and 85% right in sign). Trends between faces are barely tested. No measured case had a halogen, a precursor or a large ligand, or was on Mo or a compound.", "A random 75 early fragments were searched again, about three times as hard and from another seed. In rev-vdW-DF2 that found a state over 0.1 eV lower (3% of a mean formation energy) in 6 of them, by at most 0.8 eV. The larger ones among them had had about 50 to 65 starts on PET-MAD, where later ones have 112."], "adsorption_energy_eV": {"reaction": "N2(g) → N2*", "rev-vdW-DF2": -0.69, "r²SCAN+rVV10": -0.78, "optB88-vdW": -0.75, "RPBE": -0.34, "range": "0.44 eV, 69% of their mean size (0.09 eV without RPBE)", "signs": "agree"}, "formation_energy_eV": {"reaction": "2 NH3(g) → N2* + 3 H2(g)", "rev-vdW-DF2": 1.0, "r²SCAN+rVV10": 1.21, "optB88-vdW": 0.8, "RPBE": 1.27, "range": "0.47 eV, 44% of their mean size (0.41 eV without RPBE)", "signs": "agree"}, "desorption": {"about": "Whole, by detailed balance with an ideal gas, assuming that every collision sticks with no barrier, on 15 sites a nm². It may react sooner. The adsorbate's atoms vibrate harmonically on a rigid slab, with imaginary modes and those under 50 cm⁻¹ raised to that, which understates the entropy of what is loosely bound.", "°C": [200, 300, 400], "rev-vdW-DF2_zero_point_change_on_adsorbing_eV": 0.04, "free_energy_of_adsorption_at_10_Pa_eV": {"rev-vdW-DF2": [0.36, 0.57, 0.78], "r²SCAN+rVV10": [0.27, 0.48, 0.69], "optB88-vdW": [0.3, 0.51, 0.72], "RPBE": [0.71, 0.92, 1.13]}, "log10_rate_constant_per_s": {"rev-vdW-DF2": [8.0, 9.2, 9.9], "r²SCAN+rVV10": [7.1, 8.4, 9.3], "optB88-vdW": [7.4, 8.7, 9.5], "RPBE": [11.7, 12.2, 12.5], "range": [4.6, 3.8, 3.2], "range_without_RPBE": [0.9, 0.8, 0.6]}}, "in_rev-vdW-DF2": {"bonded": "N to 1 Hf", "bonds_to_the_slab_Å": {"N1–Hf(s)": [2.23]}, "own_bonds_Å": {"N1–N2": 1.13}, "bader_charge_e": -0.35, "bader_charges_e": {"N1": -0.33, "N2": -0.03}, "work_function_eV": {"clean": 2.87, "with_it": 3.18}, "d_band_centre_of_the_bonded_atoms_when_clean_eV": 1.44, "largest_move_of_a_slab_atom_Å": 0.09, "wavenumbers_cm-1": "45 46 259 294 294 2037", "poses_and_their_eV_above_it_on_the_structures_mesh": [["N to 1 Hf", 0.0], ["N to 2 Hf; N to 1 Hf", 0.06]], "structure_Å": "N1 0.00 0.00 2.18; N2 0.00 0.00 3.30; Hf(s) 0.00 0.00 -0.06"}, "run_times": ["a search for a fragment's poses with the learned potential PET-MAD (82 atoms): 106 s on 16 vCPUs (AMD EPYC).", "relaxations with a learned potential, and not DFT (82 atoms): 5 s on one shared H100.", "rev-vdW-DF2 relaxation of a slab, 3 runs (80 to 82 atoms): 41 to 109 s each on 16 vCPUs (AMD EPYC).", "rev-vdW-DF2 single point on a slab, with a search for lower electronic states, 4 runs (80 to 82 atoms): 29 to 518 s each on 16 vCPUs (AMD EPYC, Intel Xeon).", "r²SCAN+rVV10 single point on a slab, with a search for lower electronic states, 2 runs (80 to 82 atoms): 222 to 399 s each on 16 vCPUs (AMD EPYC, Intel Xeon).", "optB88-vdW single point on a slab, with a search for lower electronic states, 2 runs (80 to 82 atoms): 55 to 164 s each on 16 vCPUs (AMD EPYC, Intel Xeon).", "RPBE single point on a slab, with a search for lower electronic states, 2 runs (80 to 82 atoms): 51 to 82 s each on 16 vCPUs (AMD EPYC).", "rev-vdW-DF2 force constants of an adsorbate by finite differences in the DFT code (82 atoms): 193 s on 16 vCPUs (AMD EPYC)."]}